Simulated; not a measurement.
{"formula": "MnCoSi", "space_group": "Pnma", "property": "barrier to an atom's migration", "of": {"atom": "Co", "mechanism": "interstitial", "path": "the easiest that leads in all three directions"}, "method": {"name": "r²SCAN in a supercell, on paths from nudged elastic bands in the learned potential PET-OMat", "program": "The DFT code, with UPET 0.3.1 and ASE 3.30 for the paths", "known_error": ""}, "notes": ["The barrier is the least energy, above the lowest form of one isolated interstitial, at which the hops that were found join into one network in three directions. The energy to make the interstitial, its binding to other defects, and zero-point motion are left out.", "The supercell has 48 atoms and repeats every 8.9 Å, with the crystal's lattice held. The interstitial is neutral, since the crystal is a metal.", "The potential's own figures, the hops' lengths and the size corrections come from structures that the learned potential PET-OMat relaxed and DFT didn't. The potential was trained on PBE.", "Each energy has its own size correction, for the strain between the defect and its periodic copies, which the potential finds in a cell of 288 atoms.", "The limiting hop is that of DFT's path, and needn't be the one that sets the potential's own barrier.", "For such a defect a potential can be much farther from DFT than for a simple ion in a salt. PET-OMat takes no spins as input, and learned mostly from parallel ones.", "The search follows a limited number of forms and hops, and can miss a lower path.", "Fixed settings of the search for hops, unless a run says otherwise: BFGS relaxes the defect's forms to 0.015 eV/Å or for 150 steps, whichever comes first. Each hop is first relaxed halfway along, in up to 5 of the roomiest ways past the atoms in between. Only hops that may bear on a barrier, and a few more, get a band, by one of those ways. Another way gets one only if its middle lies below that band's top, so a lower way can be missed. A band starts with 5 to 9 images between its ends, and has springs of 1 eV/Å² and the improved tangent. FIRE moves it to 0.3 eV/Å or for 25 steps, and then, with its top image climbing and looser limits for the others, to 0.04 eV/Å or for 80 steps. A band that passes a resting place is split there. A top image that hasn't settled is then moved on its own, by BFGS. A hop is given up if its ends relax to other places, if over 0.12 eV/Å is left on its top image, or if an atom jumps over 2.2 Å between images. In a larger cell BFGS relaxes each form and saddle to 0.01 eV/Å or for 110 steps, with a saddle kept from moving along its unstable mode, or along its band if none is found. It counts as lost there if its fastest atom's distance to one of its 4 nearest neighbours changes by over 0.3 Å. Any band still running 120 minutes into the search is stopped, and so is any relaxation at 180 minutes.", "Fixed settings of the denser bands in PET-OMat: up to 12 hops that still have no saddle, and may decide the easiest path or the barrier that was asked for, get such bands from two starts, and keep the lower. Those have 7 to 35 images between their ends, whatever number the run has set, and springs of 5 eV/Å². FIRE moves them whole for up to 250 steps, and only then do their top images climb, by BFGS. They are given up 220 minutes into the search, and in this potential the search's other two limits on time are 180 minutes longer than usual.", "Fixed settings of DFT's correction of a hop: it takes up to 10 quasi-Newton steps, which start from the potential's force constants and move no atom over 0.2 Å. They end once the next is predicted to change the energy by under 0.02 eV, or 0.06 after the last that is allowed, and that change is added. A saddle whose first forces reach 0.15 eV/Å (rms) is also tested by a step off it, if any step is left.", "The remaining notes are on the crystal's structure and ground state.", "r²SCAN can give a metal moments that are too large, or that the real one lacks, and can choose the wrong order.", "r²SCAN's large moments on Mn made several metals' volumes over 5% too large in our tests."], "caution": "Some of these results are doubtful; see the notes after them.", "structure": {"cell": {"a": 5.764, "b": 3.705, "c": 6.743}, "sites": [["Mn", "4c", 0.0165, 0.25, 0.1872], ["Co", "4c", 0.1615, 0.25, 0.5581], ["Si", "4c", 0.2757, 0.25, 0.8784]], "relaxed_in": "r²SCAN", "starting_structure": "a measured one from the Crystallography Open Database"}, "values": {"barrier_in_all_three_directions_eV": 0.99, "hops_calculated_in_DFT": [{"between": "form A and form A", "atoms_move_by_Å": [2.43, 2.02], "saddle_above_the_lowest_form_eV": 0.93}, {"between": "form A and form B", "atoms_move_by_Å": [2.43, 1.88], "saddle_above_the_lowest_form_eV": 0.96}, {"between": "form B and form B", "atoms_move_by_Å": [2.74, 1.88], "saddle_above_the_lowest_form_eV": 0.96}, {"between": "form A and form C", "atoms_move_by_Å": [2.43, 2.07], "saddle_above_the_lowest_form_eV": 0.96}, {"between": "form B and form B", "length_Å": 2.04, "saddle_above_the_lowest_form_eV": 0.99}, {"between": "form A and form B", "length_Å": 1.77, "saddle_above_the_lowest_form_eV": 0.99}, {"between": "form A and form C", "length_Å": 1.58, "saddle_above_the_lowest_form_eV": 0.99}, {"between": "form A and form A", "length_Å": 1.95, "saddle_above_the_lowest_form_eV": 0.99}, {"between": "form B and form C", "length_Å": 2.03, "direction": "along ⟨101⟩", "saddle_above_the_lowest_form_eV": 1.06}, {"between": "form A and form C", "length_Å": 2.61, "saddle_above_the_lowest_form_eV": 1.06}], "neighbours_of_the_moving_atom": {"at_the_limiting_saddle": "2 Mn at 2.00 to 2.25 Å, 2 Si at 2.12 to 2.36 Å and 1 Co at 2.16 Å", "nearest_other_atom_there": "Si at 2.51 Å", "nearest_Mn_there_had_they_not_moved": "1.18 to 2.07 Å"}, "size_correction_in_the_barrier_eV": -0.01, "by_the_learned_potential_alone": {"barrier_in_all_three_directions_eV": 1.04, "energies_along_the_limiting_hop_without_size_correction_eV": [0.09, 0.4, 1.02, 0.58, 0.15, 0.14, 0.1], "limiting_hop_bows_by_Å": 0.6}}, "ground_state": {"method": "r²SCAN", "program": "dft", "energy_above_hull_meV_per_atom": 0, "magnetic_order": "ferromagnetic"}, "notes_on_the_results": {"notes": ["As the potential relaxes it, without DFT, the interstitial can rest in several forms. Form A is at (0.03, 0.54, 0.14), with 1 Mn at 1.99 Å, 3 Si at 2.13 to 2.42 Å and 2 Co at 2.25 to 2.43 Å. Form B, which is 0.18 eV higher, is at (0.01, 0.75, 0.06), with 3 Mn at 2.12 to 2.30 Å, 2 Si at 2.13 to 2.44 Å and 1 Co at 2.25 Å. Form C, which is 0.64 eV higher, is at (0.23, 0.25, 0.16), with 2 Mn at 1.98 to 2.30 Å, 3 Si at 2.15 to 2.34 Å and 2 Co at 2.26 Å.", "The path passes a resting place that DFT didn't calculate, and that the potential, on a structure that it alone relaxed, puts within 0.10 eV of the lowest form. If DFT had it lower than that form, the barrier would be higher by the difference.", "The supercell's net moment is 62.7 μB with the interstitial at rest, and 64.3 at the saddle, where the moving Co has 1.1. Each was started from one pattern of spins, and other states of the spins or orbitals, which weren't searched, could shift the barrier.", "On the potential's interstitial and saddle, r²SCAN found forces of 0.31 eV/Å (rms). Relaxing them in r²SCAN moved atoms by up to 0.16 Å. That took 2 steps for the interstitial and 2 steps for the saddle.", "Of 31 candidate hops, the potential has a finished band for 27. The search dropped 3 of the 31 beforehand, for lying over about 5 eV halfway or for sliding to another resting place. With no correction for the cell's size, it has the limiting hop's top at 1.02 eV. The lowest hops that this calculation left to the potential are one from form A to form B, of 0.92 Å, with its top at 0.15 eV; one from form A to form B, in which 2 atoms move together, by 2.74 and 2.02 Å, at 1.09 eV; one from form A to form A, in which 2 atoms move together, by 2.43 and 2.02 Å, at 1.09 eV. Those with no finished band include one from form C to form C, in which 2 atoms move, by 2.90 and 2.07 Å, whose roughly relaxed middle lies at 2.22 eV.", "The easiest path, which crosses the crystal along a, takes 0.96 eV, by a calculation that rests partly on structures which only the potential relaxed.", "In the supercell the potential has 1.02 eV for the saddle that limits its own easiest path, and on the same structures, with no atom moved, a second potential, MACE-MPA-0, has 0.95 eV."]}, "run_times": {"this_property": ["The learned potential PET-OMat, relaxations and nudged elastic bands for an interstitial's hops, then single points of the smaller cell in MACE-MPA-0 (49 atoms, at least 27 paths, minima and saddles relaxed again with 289 atoms): 2.9 h on 16 vCPUs (AMD EPYC).", "The learned potential PET-OMat, finite-difference Hessian to precondition DFT's steps, 11 runs (49 atoms): 21 to 34 s each on 4 vCPUs, summing to 4.8 min.", "r²SCAN single point, 2 runs (49 atoms, 105 k-points, spin-polarised): 4.2 min each on 16 vCPUs (AMD EPYC).", "r²SCAN single point, 58 runs (49 atoms, 105 k-points, spin-polarised): 1.9 to 4.8 min each on 16 vCPUs (AMD EPYC), summing to 2.9 h.", "Together these used 95 vCPU-hours."]}}